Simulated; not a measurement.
{"formula": "Ca2CuHfSe5", "space_group": "Cmc2_1", "property": "band gap", "method": {"name": "HSE06, without phonons or spin–orbit coupling", "program": "dft", "known_error": "In our tests HSE06 closed several narrow gaps, of up to 0.3 eV, and an optical one of 0.75 eV. A zero can also be false where the real crystal has a lower symmetry."}, "notes": ["The calculation keeps the crystal's symmetry, so it could miss a gap that needs orbitals or charges to order, or atoms to pair."], "values": {"band_gap_eV": 0.0}, "structure": {"cell": {"a": 3.875, "b": 17.542, "c": 12.283}, "sites": [["Ca", "4a", 0, 0.1136, 0], ["Ca", "4a", 0, 0.119, 0.3522], ["Cu", "4a", 0, 0.4342, 0.2495], ["Hf", "4a", 0, 0.1968, 0.6626], ["Se", "4a", 0, 0.0443, 0.6446], ["Se", "4a", 0, 0.2935, 0.0122], ["Se", "4a", 0, 0.302, 0.3156], ["Se", "4a", 0, 0.3498, 0.673], ["Se", "4a", 0, 0.5006, 0.416]], "relaxed_in": "r²SCAN", "starting_structure": "a calculated one from the Alexandria database"}, "ground_state": {"method": "r²SCAN", "program": "dft", "energy_above_hull_meV_per_atom": 84, "band_gap_eV": 0.0, "band_gap_with_spin_orbit_eV": 0.0, "magnetic_order": "none"}, "run_times": {"this_property": ["HSE06 single point with band energies (18 atoms, 60 k-points, bands at 7 k-points): 85 s on 32 vCPUs (AMD EPYC).", "HSE06 single point (18 atoms, 60 k-points): 56 s on 32 vCPUs (AMD EPYC).", "Together these used 75 vCPU-minutes."]}}